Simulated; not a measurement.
{"formula": "Eu2V2O7", "space_group": "C2/m", "property": "Bader charges", "method": {"name": "r²SCAN, with Bader's analysis of the density", "program": "our DFT code", "known_error": "In our tests on over 100 crystals, our DFT code's and VASP's mean charges of an element differed by 0.01 e in the median, and by about 0.3 e at most, in perchlorates, where our DFT code's match a calculation with all the electrons."}, "notes": ["A Bader charge is not an oxidation state: in a salt it's usually smaller, and in an alloy it also counts how the atoms share the space.", "Our own script averages the atoms' charges, and gives any maximum of the density on a bond between two like atoms of a non-metal or metalloid to those atoms.", "Electrons between the atoms, as in an electride, count as an atom's unless the density has a maximum there.", "The remaining notes are on the crystal's structure and ground state.", "r²SCAN can make the volume of a compound of divalent Eu 5% too small.", "r²SCAN can choose the wrong magnetic order in a metal."], "caution": "The crystal's structure or ground state is in some doubt; see the notes after the results.", "values": {"mean_charges_e": {"Eu": 1.85, "V": 2.22, "O": -1.16}, "mean_basin_volumes_Å3": {"Eu": 18.3, "V": 7.8, "O": 17.1}}, "structure": {"cell": {"a": 7.39, "b": 9.475, "c": 5.018, "beta": 101.68}, "sites": [["Eu", "4g", 0, 0.302, 0], ["V", "4i", 0.223, 0, 0.4146], ["O", "2c", 0, 0, 0.5], ["O", "4i", 0.3814, 0, 0.7152], ["O", "8j", 0.2415, 0.1487, 0.2254]], "relaxed_in": "r²SCAN", "starting_structure": "a calculated one from the Alexandria database"}, "ground_state": {"method": "r²SCAN", "program": "our DFT code", "energy_above_hull_meV_per_atom": 35, "magnetic_order": "ferromagnetic"}, "notes_on_the_results": {"notes": ["The remaining notes are on the crystal's structure and ground state.", "The crystal lies 35 meV per atom above another structure of this formula, one built by analogy with a form of Ca₂V₂O₇, in space group P-1.", "r²SCAN puts europium's filled 4f states too high, which often closes a gap, and then makes its magnetic order unreliable. In that functional the crystal's electrons nearly fill whole bands, so the real one may well be a semiconductor."]}, "run_times": {"this_property": ["Our DFT code, r²SCAN single point with Bader charges (11 atoms, 576 k-points, spin-polarised): 78 s on 16 vCPUs (Intel Xeon)."]}}